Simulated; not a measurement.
{"guest": "Ti", "face": "ScSi(010)", "about": "Ti in place of Si, from the face inwards. That bears on whether it gathers at the face of a growing film of ScSi, or is buried in it. The face was cut from the crystal with a = 3.98, b = 9.87, c = 3.66 Å, with Sc outermost.", "method": "Plane-wave PAW DFT in VASP 6.6.1, with its usual datasets at 450 eV. rev-vdW-DF2 made the structures, from the proposals of the learned potential PET-MAD. RPBE, BEEF-vdW and r²SCAN+rVV10 are single points on those, with all lengths scaled to each one's own lattice. The face is an ideal one, in a small cell with no other defect, and energies are electronic unless they say otherwise. The slab is Sc24Si24, 12.5 Å thick with its lowest 16 atoms held, in a cell of 0.58 nm² by 26.1 Å. Its k-mesh is 3×3 for structures and 4×4 shifted for energies, which are extrapolated from a Gaussian smearing of 0.2 eV, and have a dipole correction. The slab's runs have no spin, and each state was tested for a magnet from one start in rev-vdW-DF2. Against rev-vdW-DF2's, lengths are +1.2% in RPBE, +0.1% in BEEF-vdW, +0.2% in r²SCAN+rVV10. The guest is counted from solid Ti, and the atom that it replaces from solid Si, which needn't be in equilibrium with this compound.", "search": "One Si atom was replaced in each of 3 of its planes. At each site, PET-MAD relaxed 32 starts up to 1.5 Å off the site, and DFT the lowest one or two that stayed within 2.4 Å of it and left the other atoms on theirs. Any structure in which whole planes of the film had slid was set aside, even if lower, since these values are for the unfaulted film. The guest may be lower between the atoms, on top of the face, or where a neighbour has filled the site, none of which is sought here, and nor is any barrier.", "known_errors": ["Our check against measurements, mostly quoted ones, had only lone atoms in pure metals, with no halogen and only two on a lattice site. It added the interstitials' zero-point energies. For the deepest H's energy against the enthalpy of solution in the bulk, in 14 cases (H), rev-vdW-DF2 was off by a mean 0.11 eV (24% of their mean size), and by 21% in the changes between them, which met our mark. The first figure is 42% in RPBE, 52% in BEEF-vdW and 23% in r²SCAN+rVV10. For the face's state against the deepest, beside the enthalpy of segregation, in 15 cases (C, S, Si and H), rev-vdW-DF2 was off by a mean 0.29 eV (23% of their mean size), and by 56% in the changes between them, which missed our mark. The first figure is 25% in RPBE, 25% in BEEF-vdW and 30% in r²SCAN+rVV10. Those on a lattice site were off by 0.70 eV (50%) and 0.75 eV (79%), against measurements that we had marked beforehand as weak.", "In random samples, the differences between a case's states and tops moved by a mean 0.01 eV (1% of their mean size) and at most 0.10 eV, in 174 cases, with two more k-points each way in rev-vdW-DF2. Lone atoms' formation energies then moved by a mean 0.01 eV (1% of their mean size) and at most 0.14 eV, in 171 cases. The Bader charges' grid wasn't tested.", "Our DFT code, a second code with its own datasets, differed on the energies between states and tops by a mean 0.02 eV (1% of their mean size) and at most 0.14 eV, in 122 cases, and in r²SCAN+rVV10 by a mean 0.02 eV (1% of their mean size) and at most 0.15 eV, in 122 cases. It didn't repeat the formation energies.", "On lattice sites, a larger slab moved those differences in rev-vdW-DF2 by a mean 0.11 eV (13% of their mean size) and at most 0.53 eV, in 18 cases, and the formation energies by a mean 0.09 eV (5% of their mean size) and at most 0.59 eV, in 20 cases.", "Between the atoms, a larger slab moved those differences in rev-vdW-DF2 by a mean 0.08 eV (4% of their mean size) and at most 0.37 eV, in 9 cases, and the formation energies by a mean 0.05 eV (4% of their mean size) and at most 0.20 eV, in 9 cases.", "With three times the starts, on the same potential, 1 of 119 states and 1 of 15 tops were new or over 0.05 eV lower."], "sites": [{"site_under_the_outermost_atoms_Å": 0.4, "the_guest_lies": "in the site", "formation_energy_eV": {"rev-vdW-DF2": 2.81, "RPBE": 2.74, "BEEF-vdW": 2.79, "r²SCAN+rVV10": 3.07, "range": "0.33 eV, 12% of their mean size", "signs": "agree"}, "energy_over_that_at_5.4_Å_eV": {"rev-vdW-DF2": -0.31, "RPBE": -0.26, "BEEF-vdW": -0.26, "r²SCAN+rVV10": -0.25, "range": "0.06 eV, 22% of their mean size", "signs": "agree"}, "in_rev-vdW-DF2": {"move_off_the_site_Å": 0.45, "height_over_the_clean_face's_outermost_atoms_Å": 0.05, "nearest_neighbours_Å": {"Si": [2.63, 2.63], "Sc": [2.77, 2.77, 2.77, 2.77]}, "bader_charge_e": -0.14, "largest_move_of_a_film_atom_Å": 0.17, "it_and_its_neighbours_Å": "Ti 0.00 0.00 0.05; Si 0.00 -1.72 -1.94; Si 0.00 1.72 -1.94; Sc 2.06 -1.86 0.02; Sc 2.06 1.86 0.02; Sc -2.06 -1.86 0.02; Sc -2.06 1.86 0.02"}}, {"site_under_the_outermost_atoms_Å": 2.1, "the_guest_lies": "beside or over the vacancy, rather than in it", "formation_energy_eV": {"rev-vdW-DF2": 2.94, "RPBE": 2.77, "BEEF-vdW": 2.86, "r²SCAN+rVV10": 3.05, "range": "0.28 eV, 10% of their mean size", "signs": "agree"}, "energy_over_that_at_5.4_Å_eV": {"rev-vdW-DF2": -0.17, "RPBE": -0.23, "BEEF-vdW": -0.2, "r²SCAN+rVV10": -0.27, "range": "0.10 eV, 46% of their mean size", "signs": "agree"}, "in_rev-vdW-DF2": {"move_off_the_site_Å": 1.04, "height_over_the_clean_face's_outermost_atoms_Å": -1.36, "nearest_neighbours_Å": {"Si": [2.51, 2.73, 2.8], "Sc": [2.76, 2.76, 2.77, 2.77]}, "bader_charge_e": 0.01, "largest_move_of_a_film_atom_Å": 1.42, "it_and_its_neighbours_Å": "Ti 0.00 0.00 -1.36; Si 0.00 -0.85 1.01; Si 0.00 -2.63 -2.07; Sc 2.15 -1.03 -2.74; Sc -2.15 -1.03 -2.73; Sc 2.08 0.89 0.24; Sc -2.08 0.89 0.24; Si 0.00 2.63 -0.38"}}, {"site_under_the_outermost_atoms_Å": 5.4, "the_guest_lies": "in the site", "formation_energy_eV": {"rev-vdW-DF2": 3.12, "RPBE": 3.0, "BEEF-vdW": 3.06, "r²SCAN+rVV10": 3.32, "range": "0.32 eV, 10% of their mean size", "signs": "agree"}, "in_rev-vdW-DF2": {"move_off_the_site_Å": 0.13, "height_over_the_clean_face's_outermost_atoms_Å": -5.26, "nearest_neighbours_Å": {"Si": [2.51, 2.51], "Sc": [2.81, 2.82, 2.82, 2.82, 2.82, 3.02, 3.02]}, "bader_charge_e": -0.25, "largest_move_of_a_film_atom_Å": 0.18, "it_and_its_neighbours_Å": "Ti 0.00 0.00 -5.26; Si 0.00 -1.82 -6.99; Si 0.00 1.82 -6.99; Sc 0.00 0.00 -2.45; Sc 2.05 1.89 -4.79; Sc 2.05 -1.89 -4.79; Sc -2.05 -1.89 -4.79; Sc -2.05 1.89 -4.79; Sc -1.98 0.00 -7.54; Sc 1.98 0.00 -7.54"}}], "doubts": ["Some of these results are doubtful; see the notes after them."], "notes_on_the_results": {"doubts": ["The state at 0.4 Å is 0.08 eV lower with spin in rev-vdW-DF2, with a moment of 2.7 μB. Every method's energy includes that gain, and the structure wasn't relaxed with it.", "The state at 2.1 Å has one of the film's atoms 1.4 Å off its site, so its energy includes that rearrangement.", "The state at 5.4 Å may be a magnet, as its test with spin gave no usable energy."]}, "run_times": ["rev-vdW-DF2 single points on a crystal at several volumes in VASP, 3 runs (2 to 4 atoms): 395 to 665 s each on 16 vCPUs (AMD EPYC).", "RPBE single points on a crystal at several volumes in VASP, 3 runs (2 to 4 atoms): 23 to 237 s each on 16 vCPUs (AMD EPYC).", "BEEF-vdW single points on a crystal at several volumes in VASP, 3 runs (2 to 4 atoms): 395 to 801 s each on 16 vCPUs (AMD EPYC, Intel Xeon).", "r²SCAN+rVV10 single points on a crystal at several volumes in VASP, 3 runs (2 to 4 atoms): 160 to 716 s each on 16 vCPUs (AMD EPYC, Intel Xeon).", "a search with the learned potential PET-MAD, 4 runs (48 atoms): 36 to 52 s each on 16 vCPUs (AMD EPYC, Intel Xeon).", "rev-vdW-DF2 relaxation of a slab in VASP, with the learned potential PET-MAD choosing the steps, 7 runs (48 atoms): 479 to 893 s each on 16 vCPUs (AMD EPYC, Intel Xeon).", "rev-vdW-DF2 single point on a slab in VASP, with Bader's charges by critic2, 5 runs (48 atoms): 404 to 568 s each on 16 vCPUs (AMD EPYC, Intel Xeon).", "RPBE, BEEF-vdW and r²SCAN+rVV10 single points on a slab in VASP, 4 runs (48 atoms): 854 to 1,856 s each on 16 vCPUs (AMD EPYC, Intel Xeon).", "rev-vdW-DF2 test for spin in VASP, 4 runs (48 atoms): 1,075 to 7,022 s each on 16 vCPUs (AMD EPYC, Intel Xeon)."]}